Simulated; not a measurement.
{"formula": "NdGdCu2O2S2", "space_group": "P4mm", "property": "refractive index and optical absorption", "method": {"name": "r²SCAN by independent particles, moved to HSE06's gap, without excitons, local fields, phonons or spin–orbit coupling", "program": "our DFT code", "known_error": "We have no test on magnets or with 4f electrons held in the core, and in our tests on 54 other crystals with direct gaps over 1.2 eV, it missed the refractive index measured below the gap by 3% on average."}, "notes": ["In a magnet one shift for all transitions is crude, and those within an ion's own shell, which colour many such crystals, are missing. The 4f electrons of Nd are held in the core, so every transition from or to them is missing, and the real crystal can absorb light below these onsets. r²SCAN misplaces the f levels of Gd, so the transitions from or to them are unreliable.", "Spin–orbit coupling, which is left out, may lower the onsets.", "The onsets share the error of HSE06's gap. In our tests on 80 compounds of Cu or Ag, HSE06 missed the measured gap by 0.35 eV on average, and was usually too narrow.", "The remaining notes are on the crystal's structure and ground state.", "Nd is calculated as trivalent, with its 4f electrons held in the core, so their moment and levels are left out. Its PAW file is pslibrary's, regenerated with an added f projector that was set by agreement with VASP.", "The gap in r²SCAN is usually too narrow, but the 4f levels that are left out, above all Pr's and Tb's, can really lie inside a wide gap, and make the real one narrower still.", "r²SCAN can choose the wrong magnetic order, or give one to a crystal that really has none."], "structure": {"cell": {"a": 3.886, "c": 8.416}, "sites": [["Nd", "1a", 0, 0, 0], ["Gd", "1b", 0.5, 0.5, 0.2866], ["Cu", "2c", 0.5, 0, 0.6418], ["O", "2c", 0.5, 0, 0.1505], ["S", "1a", 0, 0, 0.4781], ["S", "1b", 0.5, 0.5, 0.8123]], "relaxed_in": "r²SCAN", "starting_structure": "a calculated one from the Open Quantum Materials Database"}, "values": {"refractive_index_at_long_wavelengths": 2.51, "electronic_permittivity": 6.28, "refractive_index_at_589_nm": 2.65, "refractive_index_at_589_nm_by_polarisation": {"across c": 2.69, "along c": 2.55}, "birefringence_at_long_wavelengths": 0.107, "birefringence_at_589_nm": 0.143, "abbe_number": 13, "onset_of_direct_absorption_at_1_per_μm_eV": 2.86, "onset_above_band_gap_eV": 0.06, "onset_of_direct_absorption_at_10_per_μm_eV": 3.49, "direct_absorption_at_589_nm_per_μm": 0, "efficiency_of_an_ideal_solar_cell_0.5_μm_thick_by_direct_absorption_percent": 6.0}, "ground_state": {"method": "r²SCAN", "program": "our DFT code", "energy_above_hull_meV_per_atom": 14, "magnetic_order_without_the_4f_moments_of_Nd": "antiferromagnetic"}, "notes_on_the_results": {"notes": ["Every transition is moved up by 0.77 eV, which makes the least direct gap 2.80 eV, as in HSE06. That is also its band gap.", "The transition across r²SCAN's least direct gap is allowed: its Kane energy 2|p|²/m is 1.63 eV, as a mean over polarisations (2.4 across c and 0.00 along c). That is summed over the 2 transitions within about 0.03 eV of the lowest.", "Some polarisation reaches 1 per μm at 2.83 eV, and at 3.27 eV all of them do, a spread of 0.44 eV. By axis, it is first reached at 2.83 eV across c and 3.27 eV along c.", "Up to 10 eV, the mean ε₂, smoothed by 0.1 eV, has peaks of 5.9 at 5.0 eV and 8.7 at 7.3 eV.", "Sunlight (AM1.5G) offers 3.1 mA/cm² above the band gap of 2.80 eV, of which a film 500 nm thick on a mirror, with no reflection at its front, absorbs 2.6. With only the radiative loss of a perfect absorber with that gap, a film's efficiency would be 6.0%."]}, "run_times": {"this_property": ["Our DFT code, HSE06 single point with band energies (16 atoms, 32 k-points, bands at 1 k-point, spin-polarised): 3.4 min on 16 vCPUs (Intel Xeon).", "Our DFT code, r²SCAN single point with independent-particle optics (16 atoms, 150 k-points, 75-point k-mesh for the optics, 178 bands, k·p interpolation between the k-points, spin-polarised): 4.0 min on 4 vCPUs (Intel Xeon).", "Our DFT code, r²SCAN single point with independent-particle optics (16 atoms, 150 k-points, 1 k-point for the optics, 58 empty bands, spin-polarised): 3.4 min on 4 vCPUs (Intel Xeon).", "Together these used 84 vCPU-minutes."]}}